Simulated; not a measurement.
{"formula": "YMnCo4", "space_group": "F-43m", "property": "relaxed structure and formation energy", "method": {"name": "r²SCAN", "program": "dft", "known_error": "On magnetic metals in our tests, it missed measured formation enthalpies by 0.08 eV per atom and volumes by 2% on average. Its competing phases and elements may have used any of our builds. Put on one zero, their energies agreed within 0.13 meV per atom in nine of ten, but about one magnetic run in fifty ended in another state."}, "notes": ["A learned potential took the relaxation's first steps, and DFT finished it. No distortion of lower symmetry was looked for, except any that an order of spins or orbitals brings, so the crystal may be unstable against one.", "The hull is built from a list of measured and predicted phases of these elements, in the same method. Most of those were relaxed by a learned potential and then loosely by DFT, which in a few left the potential's cell as it was.", "In our tests the cohesive energies of 22 transition metals missed by 0.4 eV per atom on average, and a compound carries its elements' errors in proportion.", "The states at the Fermi level are averaged over about 0.1 eV.", "The formation energy is relative to hcp Y (ferromagnetic in r²SCAN, unlike the real metal; the moments lower that metal by about 40 meV per Y atom), antiferromagnetic δ-Mn (lower in r²SCAN than its usual form) and ferromagnetic fcc Co (lower in r²SCAN than its usual form).", "Our list of phases has no other structure of this formula, so none was compared.", "r²SCAN puts the magnetic metals Cr, Fe and Co too low in energy beside many of their compounds, so one that has been made can seem unstable, most of all where that element is among its competing phases. In our tests, the formation energies of CoSb, Co₂P, Zr₂Co, HfCo₂, FeGe, FeSi and Cr₃Si lay about 0.1 to 0.2 eV per atom above measured ones, but those of Pt's alloys with Cr or Fe (CrPt₃, FePt, FePt₃ and Fe₃Pt) lay about as far below.", "r²SCAN can give a metal moments that are too large, or that the real one lacks, and can choose the wrong order."], "values": {"formation_energy_eV_per_atom": -0.121, "energy_above_hull_meV_per_atom": 32, "cohesive_energy_eV_per_atom": 4.5, "band_gap_eV": 0.0, "states_at_fermi_level_per_eV_per_atom": 1.11, "unenhanced_sommerfeld_coefficient_mJ_per_K2_per_mol_of_atoms": 2.61, "density_g_per_cm3": 7.53, "volume_Å3_per_atom": 13.96, "magnetic_order": "ferromagnetic", "kind_of_order_is_decided_in_this_method": true, "net_moment_μB_per_formula_unit": 10.08, "dimensions_of_bonding": 3, "is_polar": false, "nearest_neighbours_Å": {"Co–Co": 2.44, "Mn–Co": 2.88, "Y–Co": 2.88}, "neighbours": {"Y": "12 Co at 2.88 Å and 4 Mn at 3.01 Å", "Mn": "12 Co at 2.88 Å and 4 Y at 3.01 Å", "Co": "6 Co (3 at 2.44 and 3 at 2.47 Å), 3 Mn at 2.88 Å and 3 Y at 2.88 Å [icosahedron]"}, "lowest_mixture_of_other_formulas": [{"formula": "Y3Co8", "space_group": "Im-3m", "share_of_atoms": 0.611, "formation_energy_eV_per_atom": -0.14, "structure_is_by_analogy": true}, {"formula": "MnCo2", "space_group": "Cmmm", "share_of_atoms": 0.278, "formation_energy_eV_per_atom": -0.151, "structure_is_from": "our own calculations"}, {"formula": "Mn2Co", "space_group": "I4/mmm", "share_of_atoms": 0.111, "formation_energy_eV_per_atom": -0.227, "structure_is_from": "our own calculations"}], "energy_above_that_mixture_meV_per_atom": 32, "lower_form_from_the_search_of_magnetic_orders": {"space_group": "I-4m2", "cell": {"a": 4.81, "c": 7.235}, "sites": [["Y", "2a", 0, 0, 0], ["Mn", "2c", 0, 0.5, 0.25], ["Co", "8i", 0.2462, 0, 0.3733]]}}, "structure": {"cell": {"a": 6.945}, "sites": [["Y", "4a", 0, 0, 0], ["Mn", "4c", 0.25, 0.25, 0.25], ["Co", "16e", 0.6242, 0.6242, 0.6242]], "relaxed_in": "r²SCAN", "before_relaxation": {"source": "a calculated one from the Alexandria database", "space_group": "F-43m", "cell": {"a": 6.959}, "sites": [["Y", "4a", 0, 0, 0], ["Mn", "4c", 0.25, 0.25, 0.25], ["Co", "16e", 0.624, 0.624, 0.624]]}}, "notes_on_the_results": {"notes": ["The search of magnetic orders also led to another form, with space group I-4m2 and 13.95 Å³ per atom, which is 4 meV per atom lower. That form is ferromagnetic, with moments of up to 3.93 μB within atomic spheres.", "Neighbours in that form: Y has 12 Co (8 at 2.85 and 4 at 2.95 Å) and 4 Mn at 3.01 Å. Mn has 12 Co (8 at 2.83 and 4 at 2.99 Å) and 4 Y at 3.01 Å. Co has 6 Co (1 at 2.37, 1 at 2.44 and 4 at 2.48 Å), 3 Mn (2 at 2.83 and 1 at 2.99 Å) and 3 Y (2 at 2.85 and 1 at 2.95 Å) [icosahedron].", "The other values and the later notes are of the crystal, and not of that form."]}, "run_times": {"relaxation_and_ground_state": ["The learned potential PET-OMat, first guess at the structure, which DFT may not use (6 atoms): 9 s on 4 vCPUs (AMD EPYC).", "r²SCAN single point, 11 runs (spin-polarised): from 6 s (6 atoms, 5×5×5 k-mesh) to 41 s (6 atoms, 8×8×8 k-mesh, light settings) on 4 vCPUs (AMD EPYC), summing to 3.5 min.", "r²SCAN single point, 4 runs (12 atoms, spin-polarised): from 9 s (500 k-points) to 20 s (512 k-points) on 16 vCPUs (AMD EPYC), summing to 65 s.", "r²SCAN relaxation (6 atoms, 8×8×8 k-mesh, spin-polarised, 5 steps): 19 s on 4 vCPUs (AMD EPYC).", "r²SCAN relaxation, 3 runs (12 atoms, 216 k-points, spin-polarised): from 19 s (3 steps) to 25 s (6 steps) on 16 vCPUs (AMD EPYC), summing to 67 s.", "r²SCAN single point with band energies (6 atoms, 1,024 k-points, bands at 108 k-points, spin-polarised): 29 s on 4 vCPUs (AMD EPYC).", "Together these used 53 vCPU-minutes."]}}